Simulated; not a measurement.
{"material": "amorphous Ti₈₆Ta₁₄ oxide", "family": "amorphous high-κ oxides", "design": {"base": "Ti", "second": "Ta", "second_percent": 14, "third": null, "third_percent": 0, "fourth": null, "fourth_percent": 0, "nitrogen": 0}, "nominal_atomic_percent": {"O": 67.43, "Ta": 4.56, "Ti": 28.01}, "method": "One cell of this glass, which learned potentials quenched from the melt and DFT then relaxed. One cell's values scatter about the glass's. Springs kept the hot anions from pairing. So fast a quench leaves more disorder than a real glass has, and the composition may really crystallise or unmix. VASP then calculated the cells in r²SCAN+rVV10 at one k-point, without spin. A cell counts as relaxed if no force is over 0.15 eV/Å. A learned potential proposes how the ions follow a strain or a field, and directions in which it slides are pinned. That can leave one cell's modulus a fifth too high. The moduli are Voigt's averages, an upper bound. Neighbours are counted within 1.32 times the cation's usual distance to its three nearest anions, and their means are over the cations. The mean bond length averages each kind of bond's median. The formation energy is from the elements' crystals and molecules, whose runs had their own cutoff and k-meshes, with no correction. The electrons' responses are plain r²SCAN's. The spectrum is of independent electrons on a finer mesh, with the empty bands raised by HSE06's shift. Tauc's line is fitted where α is 30,000 to 200,000 per cm, and no gap is given where it ends well below the cells' lowest transitions. The index is at 633 nm, from ε∞ in a finite field, with that spectrum's dispersion.", "check_against_measurements": {"summary": "Against measurements on dense films and bulk glasses of oxides and oxynitrides, this method's mean error, and its root-mean-square error in a change, were: density 1% low and 5% (45 cases); Young's modulus 18% low and 21% (29 cases); index 1% high and 3% (34 cases); dielectric constant κ 3% low and 37% (76 cases); Tauc gap 13% low and 23% (31 cases, and 1 with no value). Over amorphous materials of all sorts, they were 1% high and 2% for 50 bond lengths, and 1% high and 13% for 53 coordination numbers. No formation energy or thermal conductivity was compared.", "properties": {"density": {"bar": "met", "least_change_taken_as_resolved": "12%"}, "Young's modulus": {"bar": "missed, with an error in a change of 21% (23% among films), against a bar of 11% and 64% for predicting no change", "least_change_taken_as_resolved": "26%"}, "refractive index": {"bar": "missed, with an error in a change of 4.1% among films, against a bar of 3.5% and 19% for predicting no change", "least_change_taken_as_resolved": "7%"}, "dielectric constant κ": {"bar": "missed, with an error in a change of 37% (45% among films), against a bar of 15% and 90% for predicting no change", "least_change_taken_as_resolved": "57%"}, "Tauc gap": {"bar": "missed, with an error in a change of 23%, against a bar of 9% and 39% for predicting no change", "least_change_taken_as_resolved": "26%"}, "mean bond length": {"bar": "missed, with an error in a change of 2.7% among films, against a bar of 2% and 22% for predicting no change", "least_change_taken_as_resolved": "4%"}, "mean coordination number": {"bar": "missed, with an error in a change of 13% (15% among films), against a bar of 10% and 69% for predicting no change", "least_change_taken_as_resolved": "17%"}}}, "atoms_in_the_cell": {"O": 66, "Ta": 4, "Ti": 28}, "density_g_per_cm3": 4.687, "youngs_modulus_gpa": 130.861, "mean_coordination": 5.844, "mean_bond_length_angstrom": 1.96, "formation_energy_ev_per_atom": -3.237, "static_dielectric_constant": 27.612, "refractive_index": 2.419, "tauc_gap_ev": 3.982, "bulk_modulus_gpa": 125.902, "shear_modulus_gpa": 49.316, "electronic_dielectric_constant": 5.499, "hse06_gap_between_levels_at_gamma_ev": 4.095, "failures": [], "structure_from_the_learned_potential": {"cubic_cell_side_angstrom": 10.326, "positions_angstrom": {"O": [[7.818, 2.034, 4.889], [5.516, 5.238, 1.558], [1.708, 8.478, 2.039], [1.244, 4.861, 4.179], [8.49, 2.989, 8.23], [6.491, 8.773, 0.478], [0.301, 1.598, 6.112], [2.799, 8.998, 10.066], [6.815, 9.759, 3.743], [3.463, 3.641, 5.994], [1.184, 9.827, 4.869], [8.616, 8.289, 8.745], [7.895, 4.468, 2.81], [10.182, 2.81, 2.785], [2.072, 2.3, 4.434], [0.442, 7.989, 6.795], [5.837, 1.619, 2.914], [2.634, 7.155, 4.984], [6.393, 6.821, 3.506], [6.888, 5.985, 8.462], [0.892, 0.467, 1.838], [2.407, 1.323, 0.028], [9.887, 3.712, 5.537], [5.7, 2.092, 6.61], [7.342, 4.346, 6.204], [5.236, 5.696, 5.415], [8.785, 0.578, 7.158], [1.64, 5.108, 6.847], [3.915, 2.594, 8.684], [4.815, 3.043, 1.021], [5.079, 8.113, 5.673], [5.854, 3.873, 3.967], [3.004, 0.78, 6.656], [3.14, 0.279, 2.983], [3.272, 4.859, 9.792], [6.553, 9.92, 6.734], [8.857, 5.844, 4.497], [10.149, 5.495, 2.162], [9.034, 8.846, 2.031], [3.68, 6.399, 7.5], [2.37, 3.468, 1.755], [0.271, 7.52, 3.998], [7.574, 3.909, 0.364], [6.456, 1.636, 9.626], [3.518, 5.853, 3.04], [0.966, 0.031, 8.159], [2.002, 6.022, 1.255], [5.392, 8.074, 8.3], [9.377, 6.0, 7.121], [1.564, 6.954, 8.765], [4.731, 8.355, 2.815], [10.121, 2.701, 0.101], [4.552, 0.241, 4.904], [4.554, 0.12, 0.975], [8.842, 8.968, 5.429], [10.283, 7.802, 0.117], [9.457, 0.452, 3.664], [9.358, 5.474, 9.504], [1.71, 2.9, 7.774], [7.833, 1.969, 1.733], [4.364, 0.169, 8.667], [7.741, 6.763, 1.011], [7.326, 7.069, 6.009], [5.162, 4.543, 7.604], [4.423, 7.269, 0.397], [8.717, 0.244, 10.213]], "Ta": [[3.266, 4.342, 8.003], [5.891, 7.128, 1.605], [8.283, 2.098, 10.089], [0.161, 9.279, 3.084]], "Ti": [[4.402, 7.066, 4.304], [1.616, 6.299, 3.178], [9.788, 4.332, 3.631], [2.074, 6.832, 6.777], [6.375, 3.371, 2.137], [8.118, 4.868, 7.883], [8.449, 8.799, 0.201], [2.326, 1.218, 8.383], [2.615, 0.648, 4.787], [1.368, 3.282, 5.812], [8.827, 2.254, 6.404], [5.025, 0.01, 3.063], [4.977, 0.513, 6.808], [8.747, 5.273, 0.936], [2.602, 10.155, 1.201], [9.351, 7.226, 5.615], [7.052, 5.364, 4.482], [4.834, 8.874, 9.745], [7.809, 1.035, 3.409], [3.547, 4.749, 1.298], [9.97, 7.1, 8.632], [0.962, 2.333, 1.425], [5.632, 6.559, 7.219], [1.761, 7.492, 0.216], [5.251, 3.703, 5.85], [10.299, 10.116, 6.611], [4.735, 1.695, 10.085], [6.854, 8.817, 5.414]]}}, "structure_relaxed_by_dft": {"cubic_cell_side_angstrom": 10.339, "positions_angstrom": {"O": [[7.828, 2.036, 4.903], [5.538, 5.241, 1.553], [1.696, 8.508, 2.025], [1.243, 4.863, 4.192], [8.504, 2.983, 8.242], [6.502, 8.772, 0.461], [0.302, 1.595, 6.139], [2.805, 9.014, 10.085], [6.828, 9.785, 3.735], [3.468, 3.63, 6.004], [1.202, 9.833, 4.886], [8.629, 8.284, 8.755], [7.913, 4.453, 2.848], [10.212, 2.818, 2.795], [2.062, 2.28, 4.452], [0.423, 7.99, 6.794], [5.856, 1.622, 2.878], [2.63, 7.146, 4.985], [6.379, 6.812, 3.506], [6.89, 5.999, 8.462], [0.901, 0.486, 1.863], [2.419, 1.32, 0.037], [9.894, 3.707, 5.54], [5.716, 2.1, 6.634], [7.335, 4.367, 6.217], [5.237, 5.706, 5.422], [8.793, 0.554, 7.153], [1.626, 5.12, 6.861], [3.91, 2.6, 8.694], [4.815, 3.057, 1.021], [5.073, 8.135, 5.658], [5.862, 3.881, 3.974], [3.019, 0.741, 6.681], [3.151, 0.261, 2.997], [3.26, 4.868, 9.793], [6.561, 9.93, 6.745], [8.865, 5.847, 4.516], [10.167, 5.496, 2.177], [9.052, 8.898, 2.024], [3.674, 6.396, 7.496], [2.38, 3.491, 1.753], [0.266, 7.532, 3.989], [7.59, 3.915, 0.393], [6.466, 1.659, 9.654], [3.526, 5.869, 3.041], [0.967, 0.035, 8.179], [2.015, 6.048, 1.254], [5.362, 8.088, 8.297], [9.364, 6.007, 7.13], [1.561, 6.994, 8.766], [4.747, 8.377, 2.811], [10.14, 2.716, 0.113], [4.578, 0.278, 4.908], [4.564, 0.116, 0.983], [8.843, 8.976, 5.384], [10.284, 7.785, 0.128], [9.484, 0.475, 3.691], [9.359, 5.471, 9.51], [1.713, 2.896, 7.773], [7.877, 1.967, 1.736], [4.372, 0.18, 8.698], [7.762, 6.771, 1.03], [7.323, 7.091, 6.012], [5.167, 4.546, 7.604], [4.431, 7.278, 0.402], [8.728, 0.233, 10.204]], "Ta": [[3.267, 4.346, 8.001], [5.903, 7.145, 1.601], [8.31, 2.09, 10.117], [0.167, 9.309, 3.104]], "Ti": [[4.406, 7.071, 4.294], [1.605, 6.295, 3.192], [9.777, 4.325, 3.645], [2.074, 6.84, 6.771], [6.383, 3.383, 2.13], [8.125, 4.867, 7.902], [8.468, 8.794, 0.201], [2.335, 1.218, 8.404], [2.64, 0.639, 4.807], [1.367, 3.284, 5.821], [8.839, 2.244, 6.419], [5.043, 0.017, 3.052], [4.993, 0.52, 6.823], [8.771, 5.281, 0.94], [2.604, 10.169, 1.218], [9.347, 7.244, 5.616], [7.058, 5.371, 4.497], [4.826, 8.892, 9.757], [7.839, 1.041, 3.414], [3.569, 4.775, 1.288], [9.984, 7.094, 8.639], [0.98, 2.35, 1.436], [5.635, 6.574, 7.223], [1.756, 7.506, 0.216], [5.263, 3.708, 5.857], [10.329, 10.129, 6.625], [4.746, 1.706, 10.101], [6.853, 8.838, 5.413]]}}, "run_times": ["melt and quench on the learned potential PET-MAD-S 1.6 (with VASP's single points, to correct its pressure), 6 runs (98 to 102 atoms): 5,553 to 7,510 s each on 4 vCPUs (AMD EPYC).", "r²SCAN+rVV10 relaxation in VASP, 6 runs (98 to 102 atoms): 396 to 2,105 s each on 16 vCPUs (AMD EPYC, Intel Xeon).", "r²SCAN response to a field in VASP, 4 runs (98 to 102 atoms): 1,494 to 2,271 s each on 16 vCPUs (AMD EPYC).", "r²SCAN+rVV10 force constants in VASP, 4 runs (98 to 102 atoms): 1,057 to 3,202 s each on 16 vCPUs (AMD EPYC, Intel Xeon).", "r²SCAN+rVV10 elastic constants in VASP, 6 runs (98 to 102 atoms): 1,359 to 3,155 s each on 16 vCPUs (AMD EPYC, Intel Xeon).", "HSE06 levels in VASP, 4 runs (98 to 102 atoms): 183 to 403 s each on 16 vCPUs (AMD EPYC, Intel Xeon).", "r²SCAN optical spectrum in VASP, 4 runs (98 to 102 atoms): 613 to 1,043 s each on 16 vCPUs (AMD EPYC, Intel Xeon)."]}